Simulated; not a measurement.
{"formula": "RbCuZnSe2", "space_group": "Cmme", "property": "relaxed structure and formation energy", "method": {"name": "r²SCAN+rVV10", "program": "dft"}, "notes": ["A learned potential took the relaxation's first steps, and DFT finished it. No distortion of lower symmetry was looked for, except any that an order of spins or orbitals brings, so the crystal may be unstable against one.", "The hull is built from a list of measured and predicted phases of these elements, in the same method. Most of those were relaxed by a learned potential and then loosely by DFT, which in a few left the potential's cell as it was.", "In our tests the cohesive energies of 22 transition metals missed by 0.4 eV per atom on average, and a compound carries its elements' errors in proportion.", "The formation energy is relative to bcc Rb, fcc Cu, hcp Zn and trigonal Se.", "Our list of phases has no other structure of this formula, so none was compared.", "r²SCAN+rVV10 puts Cu's and Ag's filled d levels too high, so such a compound's gap is typically 0.6 to 1.1 eV too narrow, and can close."], "structure": {"cell": {"a": 6.013, "b": 13.761, "c": 6.072}, "sites": [["Rb", "4g", 0, 0.25, 0.2365], ["Cu", "4c", 0, 0, 0], ["Zn", "4b", 0.25, 0, 0.5], ["Se", "8m", 0, 0.1075, 0.7188]], "relaxed_in": "r²SCAN+rVV10", "before_relaxation": {"source": "a calculated one from the Alexandria database", "space_group": "Cmme", "cell": {"a": 6.225, "b": 13.982, "c": 6.225}, "sites": [["Rb", "4g", 0, 0.25, 0.2407], ["Cu", "4c", 0, 0, 0], ["Zn", "4b", 0.25, 0, 0.5], ["Se", "8m", 0, 0.1046, 0.7174]]}}, "values": {"formation_energy_eV_per_atom": -0.812, "energy_above_hull_meV_per_atom": 49, "cohesive_energy_eV_per_atom": 3.22, "band_gap_eV": 2.18, "gap_is_direct": true, "least_direct_gap_eV": 2.18, "density_g_per_cm3": 4.92, "volume_Å3_per_atom": 25.12, "magnetic_order": "none", "dimensions_of_bonding": 3, "is_polar": false, "nearest_neighbours_Å": {"Cu–Se": 2.26, "Zn–Se": 2.49, "Rb–Se": 3.52}, "neighbours": {"Rb": "8 Se (2 at 3.52, 4 at 3.60 and 2 at 3.70 Å) [RbSe₈ cube]", "Cu": "2 Se at 2.26 Å (180° apart)", "Zn": "4 Se at 2.49 Å and 2 Zn at 3.01 Å [ZnSe₄ tetrahedron, angles 106 to 116°]", "Se": "1 Cu at 2.26 Å, 2 Zn at 2.49 Å and 4 Rb (1 at 3.52, 2 at 3.60 and 1 at 3.70 Å)"}, "shortest_distances_of_other_pairs_Å": {"Cu–Cu": 3.01, "Cu–Zn": 3.39, "Rb–Cu": 3.73}, "lowest_mixture_of_other_formulas": [{"formula": "Rb2Zn3Se4", "space_group": "Ibam", "share_of_atoms": 0.6, "formation_energy_eV_per_atom": -1.075, "structure_is_by_analogy": true}, {"formula": "RbCu2Se2", "space_group": "I4/mmm", "share_of_atoms": 0.333, "formation_energy_eV_per_atom": -0.65, "structure_is_by_analogy": true}, {"formula": "Cu", "share_of_atoms": 0.067}], "energy_above_that_mixture_meV_per_atom": 49}, "notes_on_the_results": {"notes": ["Through its 4 Se, Zn shares edges with 2 Zn. That count leaves out Rb and Cu.", "No moments survive from a start with parallel spins.", "The band gap is direct, at Γ. The valence bands are as high at the zone-boundary point k = (0, 0, 0.5), to within 0.01 eV. Here k is in the reciprocal axes of the conventional cell."], "on_the_method": {"known_error": "On compounds with a large volume per atom in our tests, it missed measured formation enthalpies by 0.06 eV per atom and volumes by 1.7% on average. Its competing phases and elements may have used any of our builds. Put on one zero, their energies agreed within 0.13 meV per atom in nine of ten, but about one magnetic run in fifty ended in another state."}}, "run_times": {"relaxation_and_ground_state": ["The learned potential PET-MAD, first guess at the structure, which DFT may not use (10 atoms): 14 s on 4 vCPUs (Intel Xeon).", "r²SCAN+rVV10 single point, 2 runs (10 atoms): 17 s (144 k-points) and 18 s (36 k-points, spin-polarised) on 4 vCPUs (Intel Xeon).", "r²SCAN+rVV10 relaxation (10 atoms, 36 k-points, 5 steps): 11 s on 4 vCPUs (Intel Xeon).", "r²SCAN+rVV10 single point with band energies (10 atoms, 36 k-points, bands at 63 k-points): 8 s on 16 vCPUs (Intel Xeon).", "r²SCAN+rVV10 single point with band energies (10 atoms, 36 k-points, bands at 19 k-points): 16 s on 4 vCPUs (Intel Xeon).", "Together these used 7.2 vCPU-minutes."]}}